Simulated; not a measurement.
{"formula": "VWO4", "space_group": "Cmmm", "property": "lattice thermal conductivity", "of": {"temperature_K": 300}, "method": {"name": "harmonic phonons by finite displacements in r²SCAN+U", "program": "Our DFT code for the forces and phonopy 4.13 for the interpolation, with our own scripts for the force constants and sums", "known_error": "In our tests of r²SCAN, 11 of 136 crystals with a measured structure had an imaginary mode, and in 7 crystals whose lowest mode was at 20i to 73i cm⁻¹, VASP's lay within 9 cm⁻¹ of it."}, "notes": ["Wavevectors q are in the reciprocal axes of the conventional cell.", "The values leave out spin–orbit coupling.", "The remaining notes are on the crystal's structure and ground state.", "The gap in r²SCAN+U may be too narrow, but a U on Mo or W can also open a gap in a crystal that is really a metal.", "The magnetic orders were compared without spin–orbit coupling, which is strong on W, and can change which is lowest.", "r²SCAN+U can choose the wrong magnetic order, or give one to a crystal that really has none."], "caution": "Some of these results are doubtful; see the notes after them.", "structure": {"cell": {"a": 6.41, "b": 6.487, "c": 3.152}, "sites": [["V", "2a", 0, 0, 0], ["W", "2c", 0.5, 0, 0.5], ["O", "4h", 0.2034, 0, 0.5], ["O", "4i", 0, 0.305, 0]], "relaxed_in": "r²SCAN+U (U = 1 eV on V and 3 eV on W)", "starting_structure": "a guess, made by putting other elements into another crystal's structure, and relaxing or resizing it with learned potentials"}, "values": {"conductivity_W_per_m_K": null}, "ground_state": {"method": "r²SCAN+U", "program": "our DFT code", "energy_above_hull_meV_per_atom": 0, "magnetic_order": "ferromagnetic"}, "notes_on_the_results": {"notes": ["No conductivity was calculated, since the Boltzmann equation needs every phonon to be real.", "With so small a gap the electrons are smeared by 0.15 eV, as a metal's are, which can put some of them across it.", "There are imaginary modes at 6 of the 9 wavevectors that were calculated. The lowest calculated mode is 736i cm⁻¹ at q = (0, 0, 1/2). It has 88% of its kinetic energy on O and 12% on W, and moves the atoms mostly along a. O moves furthest. So the crystal, as calculated, would distort at 0 K.", "With a Hubbard U, so large an imaginary mode probably means that the electrons' calculated state is itself unstable, or nearly so, to an order of charges or orbitals that its cell or symmetry leaves out. It then doesn't show that the real crystal distorts. So none of its frequencies counts as a value.", "The remaining notes are on the crystal's structure and ground state.", "The gap depends on the magnetic order: on the k-points of the final runs in r²SCAN+U, an order with opposed spins at +10.0 meV per V or W atom has a gap about 0.6 eV wider than the given order's.", "A U works against bonds between atoms of Mo or W, and favours moments in their place: in our tests with r²SCAN, it removed the pairs of MoO₂'s measured structure, and took the real La₂Mo₂O₇ from 9 to 67 meV per atom above the hull. Here such atoms have moments and lie near enough to bond, so those moments, the structure and any gap may be false, and the crystal may seem more stable than it is."]}, "run_times": {"this_property": ["Our DFT code, r²SCAN+U single point, 43 runs (spin-polarised): from 10 s (6 atoms, 1,536 k-points) to 5.2 min (24 atoms, 384 k-points) on 16 vCPUs, summing to 94 min.", "phonopy, phonon spectrum and thermal properties from given force constants (6 atoms): 2 s on 4 vCPUs (AMD EPYC).", "phonopy, phonon density of states from given force constants (6 atoms): 2 s on 4 vCPUs (AMD EPYC).", "Together these used 25 vCPU-hours."]}}